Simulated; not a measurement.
{"layers_of": "CoCp", "formula": "CoC5H5", "series": "Only the coverage changes.", "abbreviations": {"Cp": "cyclopentadienyl, C5H5"}, "face": "CoSi₂(110)", "about": "Part of a network of reactions for the thermal atomic layer deposition of CoSi2 on itself. The slab was cut from the crystal at rev-vdW-DF2's lattice (a = 5.349 Å), and is 7.6 Å thick, with its lowest 60% of atoms held and Co and Si outermost. In rev-vdW-DF2 its surface energy is 16% above that of the lowest face that was tried, (111), at chemical potentials midway between those of the film's equilibria with its two neighbouring solids. In rev-vdW-DF2's tests of this slab with Cl, CO and an adatom, a finer k-mesh than the energies' moved an energy of adsorption by up to 0.03 eV (1.8%), a wider cell (where the site was the same) by 0.02 eV (1.3%), and more held layers by 0.03 eV (1.8%), where the percentages are of those energies' mean size.", "method": "Plane-wave PAW DFT in our DFT code. rev-vdW-DF2 made the structures and vibrations, from starts that learned potentials proposed, and r²SCAN+rVV10, optB88-vdW and RPBE are single points on those structures. optB88-vdW is close kin to rev-vdW-DF2, so their agreement shows little. RPBE has no dispersion, so it binds large fragments too weakly, to the slab and to each other. A star marks what is adsorbed. Energies are electronic, with no zero-point energy unless they say so. PET-MAD ran with D3 dispersion. The slab is Co30Si60, with its lowest 54 atoms held, in a cell of 1.21 nm² by 27.5 Å, with a dipole correction. Its k-mesh is 2×2 shifted for structures and 3×3 shifted for energies, which are extrapolated from a Gaussian smearing of 0.2 eV. Each energy had a search for lower electronic states. rev-vdW-DF2's also tested for a magnet, and the other methods have spin only where it found one. Each layer is the lowest that was found with every copy whole and touching the slab, and with no atom of the slab over about 1.8 Å from its site. It has to repeat with the cell, so an order that doesn't fit is missed. Copies may not come within bonding distance, of about 1.25 single bonds, except by metal, Si or B atoms, or as bare P. Nothing here tests a layer against breaking up, or against a compound of the film. The cell holds only a few copies, and some counts can't pack evenly in it. So where the binding jumps, and by how much, depends on the cell as well as on the ligand. ", "known_errors": ["Against 9 binding energies of H, O and small molecules on Ru, Rh and Ir, derived from measurements, the mean absolute error was 0.33 eV (29% of the mean size) in rev-vdW-DF2, 0.49 (43%) in r²SCAN+rVV10, 0.33 (29%) in optB88-vdW and 0.29 (25%) in RPBE. In rev-vdW-DF2, all of them were too strong. RPBE's error is mostly that of NH₃ and two alkanes, which it binds too weakly or not at all. In rev-vdW-DF2, 7 differences between them of over 0.2 eV (0.61 on average) were 25% off, and 100% had the right sign. So rev-vdW-DF2 missed our pass mark (0.2 eV and 25%, with differences under 50% off and 85% right in sign). Trends between faces are barely tested. No measured case had a halogen, a precursor or a large ligand, or was on Mo or a compound.", "Against the 7 densest layers seen in vacuum on Ru and Rh, the mean absolute error was 0.10 of a layer (17% of the mean size) in rev-vdW-DF2, 0.14 (23%) in r²SCAN+rVV10, 0.10 (17%) in optB88-vdW and 0.08 (14%) in RPBE. Ours end where one more molecule binds by under 30 kT, partly at assumed temperatures, and Cl's and Br's were 56% and 31% too dense in rev-vdW-DF2, though slow sticking may limit the measured ones. Against 2 measured falls of binding with coverage on Ru, the mean absolute error was 0.18 eV (41% of the mean size) in rev-vdW-DF2, 0.15 (34%) in r²SCAN+rVV10, 0.18 (40%) in optB88-vdW and 0.07 (16%) in RPBE. So rev-vdW-DF2 met our pass mark (20% in the layers, and 0.2 eV and 50% in the falls). No measured case was of a large ligand, or on Mo or a compound.", "For 42 random fragments and faces, a search twice as long from another seed differed by 0.010 eV a copy on average over 216 counts (4% of their mean change with coverage), and 0.24 at worst, where no atom of the slab had moved by over 0.8 Å. Where one had, it was 0.037 eV a copy on average over 69 counts (11% of their mean change with coverage), and 0.23 at worst.", "In 54 random cases with no spin in the narrower cells, VASP's r²SCAN+rVV10 gave the changes in a copy's mean energy with coverage within 0.011 eV of this program's on average (2.4% of their mean size), and 0.05 eV at worst."], "search": "At each count the learned potential PET-MAD began 64 to 96 relaxations, of ordered and random arrangements and of changes to the lowest. Another learned potential also ranked the lowest, with short anneals. DFT relaxed up to 5 of each count, and a lower one may exist.", "reaction": "Co(solid) + 5 CH4(g) → Co(Cp)* + 7.5 H2(g)", "how_to_read": "A further copy's energy is the mean for those added since the row before. Structures have z from the clean slab's highest atom, and leave out H. Distances between copies leave out H.", "clean_face_in_rev-vdW-DF2": {"sides_Å": [[11.35, 0.0], [-3.78, 10.7]], "repeats_of_its_smallest_cell": 6, "work_function_eV": 5.09, "highest_atoms_Å": "Co 0.63 6.24 -1.92; Co 5.67 8.02 -1.92; Co 1.89 2.67 -1.93; Co 6.94 4.46 -1.93; Co -0.63 9.81 -1.93; Co 8.20 0.89 -1.92; Si 1.27 8.47 -1.87; Si 6.31 10.26 -1.87; Si 2.53 4.91 -1.87; Si 7.57 6.69 -1.87; Si 3.79 1.34 -1.87; Si 8.84 3.12 -1.87; Si -1.27 7.58 -1.87; Si 3.77 9.36 -1.87; Si -0.01 4.01 -1.87; Si 5.03 5.79 -1.87; Si 1.25 0.44 -1.87; Si 6.29 2.23 -1.87; Co -2.52 7.13 0.00; Co 2.52 8.92 0.00; Co -1.26 3.57 0.00; Co 3.78 5.35 0.00; Co 0.00 0.00 0.00; Co 5.04 1.78 0.00; Si -0.63 5.80 -0.04; Si 4.41 7.58 -0.04; Si 0.64 2.23 -0.03; Si 5.68 4.01 -0.04; Si -1.88 9.37 -0.03; Si 6.94 0.45 -0.04; Si 1.89 6.68 -0.04; Si 6.93 8.47 -0.04; Si 3.15 3.12 -0.03; Si 8.19 4.90 -0.03; Si 0.62 10.25 -0.03; Si 9.45 1.33 -0.04"}, "layers": [{"copies": 1, "per_nm²": 0.8, "each_further_copy_eV": {"rev-vdW-DF2": 4.14, "r²SCAN+rVV10": 4.83, "optB88-vdW": 4.36, "RPBE": 5.79, "range": "1.65 eV, 35% of their mean size (0.69 eV without RPBE)", "signs": "agree"}, "in_rev-vdW-DF2": {"copies_by_their_bonds": {"C to 1 Co (×2); C to 1 Si; Co to 4 Co and 6 Si": 1}, "bonds_to_the_slab_Å": {"Co–Co": "2.62 to 2.75", "Co–Si": "2.32 to 2.65", "C–Co": "2.19", "C–Si": "1.96"}, "mean_bader_charge_e": -0.74, "work_function_eV": 4.39, "largest_move_of_a_slab_atom_Å": 0.24, "structure_Å": "Co 3.75 -2.52 0.14; C 3.08 -2.32 2.14; C 3.99 -3.40 2.06; C 3.23 -4.70 2.02; C 1.78 -4.27 2.16; C 1.71 -2.87 2.20"}}, {"copies": 2, "per_nm²": 1.6, "each_further_copy_eV": {"rev-vdW-DF2": 4.3, "r²SCAN+rVV10": 4.94, "optB88-vdW": 4.06, "RPBE": 5.09, "range": "1.03 eV, 22% of their mean size (0.88 eV without RPBE)", "signs": "agree"}, "mean_of_all_copies_eV": {"rev-vdW-DF2": 4.22, "r²SCAN+rVV10": 4.88, "optB88-vdW": 4.21, "RPBE": 5.44}, "in_rev-vdW-DF2": {"copies_by_their_bonds": {"Co to 2 Co and 2 Si": 2}, "bonds_to_the_slab_Å": {"Co–Co": "2.50 to 2.51", "Co–Si": "2.19"}, "to_the_nearest_other_copy_Å": "4.32", "mean_bader_charge_e": -0.17, "work_function_eV": 4.24, "largest_move_of_a_slab_atom_Å": 0.12, "structure_Å": "Co 1.89 10.69 1.64; C 2.97 11.26 3.31; C 1.69 11.91 3.30; C 0.69 10.89 3.31; C 1.35 9.62 3.31; C 2.76 9.85 3.31; Co 9.44 5.35 1.64; C 8.58 4.48 3.30; C 8.35 5.89 3.30; C 9.62 6.55 3.32; C 10.64 5.54 3.32; C 10.00 4.26 3.31"}}, {"copies": 3, "per_nm²": 2.5, "each_further_copy_eV": {"rev-vdW-DF2": 4.83, "r²SCAN+rVV10": 5.76, "optB88-vdW": 5.01, "RPBE": 6.74, "range": "1.91 eV, 34% of their mean size (0.93 eV without RPBE)", "signs": "agree"}, "mean_of_all_copies_eV": {"rev-vdW-DF2": 4.42, "r²SCAN+rVV10": 5.18, "optB88-vdW": 4.48, "RPBE": 5.87}, "in_rev-vdW-DF2": {"copies_by_their_bonds": {"Co to 3 Si": 1, "C to 1 Co (×2); C to 1 Si; Co to 4 Co and 6 Si": 1, "Co to 2 Co and 2 Si": 1}, "bonds_to_the_slab_Å": {"Co–Co": "2.51 to 2.77", "Co–Si": "2.20 to 2.77", "C–Co": "2.17 to 2.18", "C–Si": "1.96"}, "to_the_nearest_other_copy_Å": "3.65 to 3.88", "mean_bader_charge_e": -0.36, "work_function_eV": 3.89, "largest_move_of_a_slab_atom_Å": 0.41, "structure_Å": "Co 1.05 4.84 1.39; C 0.44 5.74 3.14; C 1.87 5.84 3.01; C 2.40 4.51 3.00; C 1.30 3.60 3.09; C 0.09 4.36 3.18; Co 6.34 6.09 0.15; C 6.96 5.95 2.14; C 6.07 7.05 2.02; C 6.85 8.34 1.97; C 8.29 7.89 2.14; C 8.34 6.49 2.19; Co 5.66 0.00 1.69; C 6.70 0.76 3.30; C 5.37 1.28 3.28; C 4.46 0.18 3.36; C 5.24 -1.02 3.43; C 6.62 -0.67 3.39"}}, {"copies": 4, "per_nm²": 3.3, "each_further_copy_eV": {"rev-vdW-DF2": 5.18, "r²SCAN+rVV10": 6.05, "optB88-vdW": 5.29, "RPBE": 7.52, "range": "2.34 eV, 39% of their mean size (0.87 eV without RPBE)", "signs": "agree"}, "mean_of_all_copies_eV": {"rev-vdW-DF2": 4.61, "r²SCAN+rVV10": 5.39, "optB88-vdW": 4.68, "RPBE": 6.28}, "in_rev-vdW-DF2": {"copies_by_their_bonds": {"C to 1 Co and 1 Si; C to 1 Si (×2); Co to 3 Co and 5 Si": 2, "Co to 3 Si": 2}, "bonds_to_the_slab_Å": {"Co–Co": "2.53 to 2.54", "Co–Si": "2.19 to 2.75", "C–Co": "2.21", "C–Si": "1.91 to 2.37"}, "to_the_nearest_other_copy_Å": "3.56 to 3.57", "mean_bader_charge_e": -0.92, "work_function_eV": 3.69, "largest_move_of_a_slab_atom_Å": 0.74, "structure_Å": "Co -0.09 8.37 0.16; C 0.58 8.43 2.09; C 1.86 7.76 1.94; C 1.56 6.27 1.82; C 0.03 6.09 1.90; C -0.50 7.51 1.99; Co 5.77 6.60 1.55; C 5.24 7.77 3.22; C 6.67 7.76 3.05; C 7.12 6.42 3.18; C 5.98 5.59 3.40; C 4.82 6.43 3.44; Co 1.99 1.25 1.55; C 2.20 0.24 3.40; C 1.04 1.07 3.44; C 1.45 2.42 3.22; C 2.88 2.42 3.05; C 3.34 1.08 3.18; Co 7.47 3.02 0.16; C 8.14 3.08 2.09; C 9.42 2.42 1.94; C 9.12 0.92 1.82; C 7.60 0.74 1.90; C 7.06 2.16 1.99"}}, {"copies": 5, "per_nm²": 4.1, "each_further_copy_eV": {"rev-vdW-DF2": 8.12, "r²SCAN+rVV10": 8.09, "optB88-vdW": 8.15, "RPBE": 9.85, "range": "1.76 eV, 21% of their mean size (0.06 eV without RPBE)", "signs": "agree"}, "mean_of_all_copies_eV": {"rev-vdW-DF2": 5.31, "r²SCAN+rVV10": 5.93, "optB88-vdW": 5.37, "RPBE": 7.0}, "in_rev-vdW-DF2": {"copies_by_their_bonds": {"Co to 2 Co and 2 Si": 2, "C to 1 Co (×2); C to 1 Si; Co to 4 Co and 6 Si": 1, "Co to 1 Co and 2 Si": 1, "C to 1 Co and 1 Si; C to 1 Si (×2); Co to 4 Co and 6 Si": 1}, "bonds_to_the_slab_Å": {"Co–Co": "2.37 to 2.75", "Co–Si": "2.17 to 2.83", "C–Co": "2.17 to 2.18", "C–Si": "1.90 to 2.33"}, "to_the_nearest_other_copy_Å": "2.44 to 3.08", "mean_bader_charge_e": -0.62, "work_function_eV": 4.38, "moment_of_the_cell_μB": 1.59, "largest_move_of_a_slab_atom_Å": 0.37, "structure_Å": "Co -2.13 5.41 1.73; C -3.75 5.34 3.03; C -2.85 6.36 3.47; C -1.59 5.74 3.74; C -1.71 4.35 3.47; C -3.06 4.11 3.04; Co 3.04 6.93 1.84; C 1.72 7.22 3.42; C 2.95 7.83 3.80; C 3.97 6.85 3.78; C 3.37 5.61 3.41; C 1.97 5.83 3.21; Co 2.46 0.75 0.03; C 3.08 0.55 2.00; C 2.13 1.61 1.92; C 2.85 2.92 1.92; C 4.31 2.54 2.08; C 4.42 1.14 2.10; Co 8.54 8.25 1.93; C 9.20 8.58 5.57; C 7.78 8.65 5.62; C 7.33 9.28 4.47; C 8.47 9.60 3.64; C 9.63 9.18 4.40; Co 9.04 -1.02 0.02; C 8.60 -1.04 2.04; C 7.26 -0.47 1.95; C 7.47 1.04 1.73; C 8.96 1.31 1.73; C 9.58 -0.05 1.83"}}, {"copies": 6, "per_nm²": 4.9, "each_further_copy_eV": {"rev-vdW-DF2": 7.37, "r²SCAN+rVV10": 8.27, "optB88-vdW": 7.02, "RPBE": 9.46, "range": "2.44 eV, 30% of their mean size (1.25 eV without RPBE)", "signs": "agree"}, "mean_of_all_copies_eV": {"rev-vdW-DF2": 5.66, "r²SCAN+rVV10": 6.32, "optB88-vdW": 5.65, "RPBE": 7.41}, "in_rev-vdW-DF2": {"copies_by_their_bonds": {"Co to 1 Co and 2 Si": 3, "C to 1 Co (×2); C to 1 Si; Co to 4 Co and 6 Si": 1, "Co to 4 Co and 6 Si": 1, "Co to 1 Co and 1 Si": 1}, "bonds_to_the_slab_Å": {"Co–Co": "2.39 to 2.75", "Co–Si": "2.21 to 2.75", "C–Co": "2.07 to 2.27", "C–Si": "1.90"}, "to_the_nearest_other_copy_Å": "1.97 to 2.83", "contacts_of_bonding_length_between_copies": {"Co–Co": 1, "C–Co": 1}, "mean_bader_charge_e": -0.33, "work_function_eV": 4.34, "moment_of_the_cell_μB": 0.45, "largest_move_of_a_slab_atom_Å": 0.64, "structure_Å": "Co 6.36 6.14 -0.07; C 5.06 5.51 1.91; C 3.86 6.28 1.92; C 4.27 7.74 1.84; C 5.67 7.74 2.40; C 6.20 6.41 1.92; Co 9.47 4.97 1.90; C 10.53 4.28 3.62; C 10.07 5.58 3.96; C 8.67 5.60 3.85; C 8.22 4.31 3.48; C 9.38 3.48 3.33; Co 5.80 0.46 1.73; C 5.91 1.87 3.22; C 5.71 0.60 3.86; C 6.78 -0.25 3.49; C 7.65 0.47 2.62; C 7.11 1.79 2.46; Co -0.05 8.02 0.21; C 0.05 7.81 2.31; C 0.13 8.82 3.37; C 0.98 8.38 4.35; C 1.55 7.12 3.95; C 0.99 6.77 2.75; Co -4.50 9.33 2.27; C -4.00 11.11 3.23; C -2.84 10.30 3.00; C -2.98 9.10 3.75; C -4.22 9.17 4.42; C -4.85 10.41 4.13; Co 3.52 1.57 1.73; C 2.37 2.26 3.32; C 2.82 3.63 3.39; C 3.47 3.82 4.61; C 3.39 2.60 5.35; C 2.71 1.65 4.59"}}], "denser_layers": "The search stopped once further copies bound over 3.5 eV more weakly than a lone one on PET-MAD. The last rows may lie past any real saturation.", "unevenness": "In rev-vdW-DF2 these counts lie above patches of a thinner and a denser layer: 5 (0.37 eV a cell). Either the copies gather into islands, or the cell or the search missed a lower arrangement.", "whether_the_methods_agree_on_further_copies": {"margin_eV": 0.05, "on_each_member's_sign": {"agree": 6, "disagree": 0}, "on_each_pair's_order": {"agree": 13, "disagree": 2}}, "doubts": ["Some of these results are doubtful; see the notes after them."], "notes_on_the_results": {"doubts": ["The layer of 6 had the program's warning on its electronic state: changed order."]}, "run_times": ["a search for a fragment's layers with the learned potential PET-MAD (156 atoms): 3,699 s on 16 vCPUs (Intel Xeon).", "anneals by molecular dynamics, and relaxations with a learned potential, and not DFT, 6 runs (101 to 156 atoms): 110 to 145 s each on one shared H100.", "relaxations with a learned potential, and not DFT, 6 runs (101 to 156 atoms): 2 to 3 s each on one shared H100.", "rev-vdW-DF2 relaxation of a slab in our DFT code, 26 runs (90 to 156 atoms): 25 to 2,841 s each on 16 vCPUs (AMD EPYC, Intel Xeon).", "rev-vdW-DF2 single point on a slab in our DFT code, with a search for lower electronic states, 6 runs (90 to 134 atoms): 54 to 735 s each on 16 vCPUs (AMD EPYC, Intel Xeon).", "r²SCAN+rVV10 single point on a slab in our DFT code, with a search for lower electronic states, 5 runs (90 to 134 atoms): 206 to 463 s each on 16 vCPUs (AMD EPYC, Intel Xeon).", "optB88-vdW single point on a slab in our DFT code, with a search for lower electronic states, 5 runs (90 to 134 atoms): 64 to 142 s each on 16 vCPUs (AMD EPYC, Intel Xeon).", "RPBE single point on a slab in our DFT code, with a search for lower electronic states, 5 runs (90 to 134 atoms): 55 to 210 s each on 16 vCPUs (AMD EPYC, Intel Xeon).", "rev-vdW-DF2 single point on a slab in our DFT code, with a search for lower electronic states, 2 runs (145 to 156 atoms): 221 to 924 s each on 32 vCPUs (AMD EPYC, Intel Xeon).", "r²SCAN+rVV10 single point on a slab in our DFT code, with a search for lower electronic states, 2 runs (145 to 156 atoms): 596 to 1,290 s each on 32 vCPUs (AMD EPYC).", "optB88-vdW single point on a slab in our DFT code, with a search for lower electronic states, 2 runs (145 to 156 atoms): 197 to 396 s each on 32 vCPUs (AMD EPYC, Intel Xeon).", "RPBE single point on a slab in our DFT code, with a search for lower electronic states, 2 runs (145 to 156 atoms): 277 to 782 s each on 32 vCPUs (AMD EPYC, Intel Xeon)."]}